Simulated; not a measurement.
{"formula": "KCaCl3", "space_group": "Cmcm", "property": "electric field gradients and quadrupole couplings", "method": {"name": "r²SCAN+rVV10", "program": "dft", "known_error": "In our tests on 74 crystals, 83 quadrupole couplings of various elements lay typically 10% from the measured ones, and within 25% four times in five, though small ones can be far off."}, "notes": ["The gradients are for atoms at rest. Vzz is the tensor's principal value of largest size. A coupling is the size of eQVzz/h, for the isotope's tabulated quadrupole moment Q (Stone, IAEA, INDC(NDS)-0833, 2021). A site's number counts its element's sites in the structure's order.", "The remaining notes are on the crystal's structure and ground state.", "The gap of a halide in r²SCAN+rVV10 is typically 25 to 35% too narrow, by our tests."], "caution": "Some of these results are doubtful; see the notes after them.", "values": {"sites": {"K": {"Vzz_1e21_V_per_m2": -0.25, "asymmetry": 0.65, "isotope": "39K", "quadrupole_coupling_size_MHz": 0.37, "highest_NQR_line_MHz": 0.197}, "Ca": {"Vzz_1e21_V_per_m2": 0.91, "asymmetry": 0.49, "isotope": "43Ca", "quadrupole_coupling_size_MHz": 0.896, "highest_NQR_line_MHz": 0.187}, "Cl1": {"Vzz_1e21_V_per_m2": -3.22, "asymmetry": 0.93, "Vzz_axis": "along a", "isotope": "35Cl", "quadrupole_coupling_size_MHz": 6.35, "highest_NQR_line_MHz": 3.6}, "Cl2": {"Vzz_1e21_V_per_m2": -3.1, "asymmetry": 0.4, "Vzz_axis": "at 82° to its shortest bond (to Ca)", "isotope": "35Cl", "quadrupole_coupling_size_MHz": 6.13, "highest_NQR_line_MHz": 3.15}}}, "structure": {"cell": {"a": 4.028, "b": 13.212, "c": 10.106}, "sites": [["K", "4c", 0, 0.2529, 0.25], ["Ca", "4a", 0, 0, 0], ["Cl", "4c", 0, 0.9298, 0.25], ["Cl", "8f", 0, 0.3651, 0.5556]], "relaxed_in": "r²SCAN+rVV10", "starting_structure": "a calculated one from the Alexandria database"}, "ground_state": {"method": "r²SCAN+rVV10", "program": "dft", "energy_above_hull_meV_per_atom": 0, "magnetic_order": "none"}, "notes_on_the_results": {"notes": ["By Löwdin's projections, Cl1's p orbital along the axis of Vzz holds 1.91 electrons, and the two across it 1.86 each on average; Cl2's p orbital along the axis of Vzz holds 1.91 electrons, and the two across it 1.86 each on average. These counts move charge from anions to cations, so they compare only between sites with like neighbours, and to about 0.03 electron. In our tests an imbalance of under 0.2 electron followed the gradient poorly.", "Where the asymmetry is near 1, Vzz's sign and axis say little."]}, "run_times": {"this_property": ["r²SCAN+rVV10 single point with electric field gradients (10 atoms, 162 k-points): 23 s on 4 vCPUs (Intel Xeon).", "r²SCAN+rVV10 single point (10 atoms, 162 k-points): 28 s on 4 vCPUs (Intel Xeon).", "Together these used 3.4 vCPU-minutes."]}}